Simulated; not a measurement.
{"step": "CCN* → C2* + N*", "face": "Ir(111)", "about": "Part of a survey of atoms and small clusters of C, B, Si and P, some with N or O, which a precursor or co-reactant might leave in the thermal atomic layer deposition of Ir on itself. The slab was cut from the crystal at rev-vdW-DF2's lattice (a = 3.859 Å), and is 11.1 Å thick, with its lowest 67% of atoms held. In rev-vdW-DF2's tests of this slab with Cl, CO and an adatom, a finer k-mesh than the energies' moved an energy of adsorption by up to 0.02 eV (1.0%), a wider cell (where the site was the same) by 0.05 eV (2.3%), and more held layers by 0.06 eV (2.9%), where the percentages are of those energies' mean size.", "method": "Plane-wave PAW DFT in our DFT code. rev-vdW-DF2 made the structures and vibrations, from starts that learned potentials proposed, and r²SCAN+rVV10, optB88-vdW and RPBE are single points on those structures. optB88-vdW is close kin to rev-vdW-DF2, so their agreement shows little, and RPBE has no dispersion, so it binds large fragments too weakly. A star marks what is adsorbed. Each fragment is alone in its cell on a clean face, where a film that grows is crowded and rough. Energies are electronic, with no zero-point energy unless they say so. The slab is Ir96, with its lowest 64 atoms held, in a cell of 1.03 nm² by 27.5 Å, with a dipole correction. Its k-mesh is 2×2 shifted for structures and 3×3 shifted for energies, which are extrapolated from a Gaussian smearing of 0.2 eV. Each energy had a search for lower electronic states. rev-vdW-DF2's also tested for a magnet, and the other methods have spin only where it found one. Wavenumbers are with the slab held still, so by the reduced mass the stretch of a bond to one of its atoms is too low, by up to about half where that atom is much the lighter. Reactants and products are each at their lowest found, and apart, from runs that aren't among those timed here. Atoms count as bonded within 1.22 times the sum of their covalent radii plus 0.1 Å, and hollows of different stacking aren't told apart.", "search": "The learned potential PET-MAD began 18 scans and 40 guesses with the bonds half made, and refined the lowest, which it also tried at 24 other places. Another learned potential climbed from 32 copies of the lowest tops. DFT tried 4 of the lowest paths, and a lower one may exist. Moves between sites and conformers are taken to be faster than the step. One calculator jumped between all these structures, which is the likely cause of any warning on its trajectory's energy.", "known_errors": ["Against 15 barriers of small molecules on Ru, Rh, Ir and NiAl, derived from measurements (three are those of functionals that match molecular beams, one of them RPBE), the mean absolute error was 0.41 eV (46% of the mean size) in rev-vdW-DF2, 0.50 (55%) in r²SCAN+rVV10, 0.35 (39%) in optB88-vdW and 0.16 (18%) in RPBE. On average rev-vdW-DF2 put the 7 from the gas 0.56 eV (77%) too low, the 5 splittings on the surface 0.29 eV (31%) too low and the 3 recombinations 0.28 eV (22%) too high. In rev-vdW-DF2, 29 differences between them of over 0.2 eV (0.87 on average) were 58% off, and 86% had the right sign. So rev-vdW-DF2 missed our pass mark (0.2 eV and 25%, with differences under 50% off and 85% right in sign). RPBE met it. Trends between faces are barely tested. No measured case had a halogen, a precursor or a large ligand, or was on Mo or a silicide.", "No measured case had B, Si, P, a bare cluster or a C–C scission, and the error in an energy of formation grows with each atom.", "A random 162 steps were searched again on PET-MAD alone, about three times as hard and from another seed. In rev-vdW-DF2 its top was over 0.1 eV lower (about 14% of a typical barrier) in 24, and that much higher in 11. Only 10 of the lower ones were converged saddles that lead to the products, and those were at most 0.5 eV lower.", "As a test of the program alone, VASP made r²SCAN+rVV10 single points on the same structures for 1099 steps of smaller fragments without spin. Its barriers differed from our DFT code's by a mean 0.004 eV (0.6% of their mean size), and by at most 0.03."], "outcome": "The top is a saddle that was converged on DFT's forces, with a negative curvature along its mode. DFT relaxations from its two sides gave the structures before and after it. Those could stop at 0.05 eV/Å, so either may be a shelf and no true minimum.", "top_above_the_reactants_eV": {"rev-vdW-DF2": 2.42, "r²SCAN+rVV10": 2.39, "optB88-vdW": 2.56, "RPBE": 2.82, "range": "0.43 eV, 17% of their mean size (0.17 eV without RPBE)"}, "reaction_energy_eV": {"rev-vdW-DF2": 0.58, "r²SCAN+rVV10": 0.36, "optB88-vdW": 0.8, "RPBE": 1.05, "range": "0.69 eV, 99% of their mean size (0.44 eV without RPBE)", "signs": "agree"}, "rates": {"about": "By transition-state theory, at kT/h over the highest in free energy of the top and the two sides, with no tunnelling, diffusion or count of equivalent paths. Where two fragments meet, a constant is per site, and is to be multiplied by both coverages. The adsorbate's atoms vibrate harmonically on a rigid slab, with imaginary modes and those under 50 cm⁻¹ raised to that, which understates the entropy of what is loosely bound.", "°C": [200, 300, 400], "forward": {"rev-vdW-DF2_zero_point_change_to_the_top_eV": -0.09, "rev-vdW-DF2_prefactor_over_the_top_at_300_°C_per_s": "1.1e+12", "log10_rate_constant_per_s": {"rev-vdW-DF2": [-12.8, -8.5, -5.4], "r²SCAN+rVV10": [-12.5, -8.2, -5.1], "optB88-vdW": [-14.3, -9.7, -6.4], "RPBE": [-17.0, -11.9, -8.3], "range": [4.5, 3.7, 3.2], "range_without_RPBE": [1.8, 1.5, 1.3]}}, "backward": {"rev-vdW-DF2_zero_point_change_to_the_top_eV": -0.04, "rev-vdW-DF2_prefactor_over_the_top_at_300_°C_per_s": "1.4e+13", "log10_rate_constant_per_s": {"rev-vdW-DF2": [-6.2, -2.8, -0.4], "r²SCAN+rVV10": [-8.1, -4.4, -1.7], "optB88-vdW": [-5.3, -2.0, 0.2], "RPBE": [-5.4, -2.1, 0.2], "range": [2.8, 2.4, 1.9], "range_without_RPBE": [2.8, 2.4, 1.9]}}}, "in_rev-vdW-DF2": {"apart": {"CCN*": "C to 3 Ir", "C2*": "C to 3 Ir (×2)", "N*": "N to 3 Ir"}, "along_the_path": {"before": {"eV_against_the_top_on_the_structures_mesh": -1.42, "parting_C2–N3_Å": 1.24, "bonded": "C to 3 Ir; C to 2 Ir; N to 1 Ir"}, "top": {"eV_against_the_top_on_the_structures_mesh": 0.0, "parting_C2–N3_Å": 1.95, "bonded": "C to 3 Ir; C to 2 Ir; N to 3 Ir"}, "after": {"eV_against_the_top_on_the_structures_mesh": -0.78, "parting_C2–N3_Å": 3.21, "bonded": "C to 3 Ir; C to 1 Ir; N to 3 Ir"}}, "at_the_top": {"bonds_to_the_slab_Å": {"C1–Ir(s)": [1.92, 2.15, 2.25], "C2–Ir(s)": [2.06, 2.41], "N3–Ir(s)": [1.95, 2.04, 2.25]}, "own_bonds_Å": {"C1–C2": 1.36}, "bader_charge_e": -1.1, "bader_charges_e": {"C1": -0.41, "C2": -0.04, "N3": -0.64}, "work_function_eV": {"clean": 5.75, "with_it": 5.87}, "d_band_centre_of_the_bonded_atoms_when_clean_eV": -2.13, "largest_move_of_a_slab_atom_Å": 0.2, "wavenumbers_cm-1": "463i 224 279 327 411 432 528 536 1314", "structure_Å": "C1 0.00 0.00 1.39; C2 -1.24 -0.35 1.84; N3 -1.77 -2.17 1.39; Ir(s) -0.24 -1.71 0.12; Ir(s) -1.74 0.75 0.17; Ir(s) 1.20 0.76 0.10; Ir(s) -1.64 -4.00 0.09; Ir(s) -3.10 -1.68 0.05"}}, "run_times": ["a search for a fragment's poses with the learned potential PET-MAD (99 atoms): 591 s on 16 vCPUs (AMD EPYC).", "a search for a step's saddles with the learned potential PET-MAD (99 atoms): 683 s on 16 vCPUs (Intel Xeon).", "rev-vdW-DF2 search for a saddle and its ends in our DFT code, with the learned potential PET-MAD choosing the steps, 2 runs (99 atoms): 2,155 to 2,266 s each on 16 vCPUs (Intel Xeon).", "rev-vdW-DF2 relaxation of a slab in our DFT code (96 atoms): 58 s on 16 vCPUs (AMD EPYC).", "rev-vdW-DF2 single point on a slab in our DFT code, with a search for lower electronic states, 3 runs (96 to 99 atoms): 30 to 457 s each on 16 vCPUs (AMD EPYC).", "r²SCAN+rVV10 single point on a slab in our DFT code, with a search for lower electronic states, 2 runs (96 to 99 atoms): 206 to 280 s each on 16 vCPUs (AMD EPYC).", "optB88-vdW single point on a slab in our DFT code, with a search for lower electronic states, 2 runs (96 to 99 atoms): 52 to 82 s each on 16 vCPUs (AMD EPYC).", "RPBE single point on a slab in our DFT code, with a search for lower electronic states, 2 runs (96 to 99 atoms): 39 to 50 s each on 16 vCPUs (AMD EPYC).", "searches for saddles and their ends with a learned potential, and not DFT (99 atoms): 7 s on one shared H100.", "rev-vdW-DF2 force constants of an adsorbate by finite differences in our DFT code (99 atoms): 473 s on 16 vCPUs (AMD EPYC)."]}